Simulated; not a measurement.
{"formula": "Ti2PtAgAl2", "space_group": "P-6m2", "property": "magnetic ordering temperature, exchange couplings and magnons", "method": {"name": "r²SCAN linear response, with a classical Monte Carlo", "program": "The DFT code and UppASD 6.0.2"}, "notes": ["The spins are turned slightly, with all the electrons free to relax, and the energy is mapped on E = −Σ J e·e over pairs of unit vectors, so a positive J favours parallel spins.", "The model leaves out anisotropy, which can hold a collinear order against a small gain.", "The Curie–Weiss temperature is much rougher than an ordering temperature, and can have the wrong sign where couplings compete.", "A coupling's neighbours are the number of such pairs that an atom of its first site has, on average.", "The values leave out spin–orbit coupling.", "The remaining notes are on the crystal's structure and ground state.", "r²SCAN can give a metal moments that are too large, or that the real one lacks, and can choose the wrong order."], "caution": "Some of these results are doubtful; see the notes after them.", "values": {"curie_temperature_K": null, "mean_field_temperature_K": null, "curie_weiss_temperature_K": 231, "model_keeps_the_order": false, "magnon_bandwidth_meV": null, "mean_spins_with_what_they_induce_μB": {"Ti": 0.91}, "chief_couplings": [{"pair": "Ti–Ti", "distance_Å": 2.73, "neighbours": 1, "J_meV": 55.2}, {"pair": "Ti–Ti", "distance_Å": 2.95, "neighbours": 1, "J_meV": -2.0}, {"pair": "Ti–Ti", "distance_Å": 4.41, "neighbours": 6, "J_meV": -0.3}, {"pair": "Ti–Ti", "distance_Å": 5.31, "neighbours": 6, "J_meV": 1.3}, {"pair": "Ti–Ti", "distance_Å": 5.68, "neighbours": 2, "J_meV": -2.0}, {"pair": "Ti–Ti", "distance_Å": 7.19, "neighbours": 12, "J_meV": 0.49}]}, "structure": {"cell": {"a": 4.411, "c": 5.68}, "sites": [["Ti", "2g", 0, 0, 0.2403], ["Pt", "1c", "1/3", "2/3", 0], ["Ag", "1f", "2/3", "1/3", 0.5], ["Al", "1d", "1/3", "2/3", 0.5], ["Al", "1e", "2/3", "1/3", 0]], "relaxed_in": "r²SCAN", "starting_structure": "a calculated one from the Open Quantum Materials Database"}, "ground_state": {"method": "r²SCAN", "program": "dft", "energy_above_hull_meV_per_atom": 67, "magnetic_order": "ferromagnetic", "kind_of_order_is_decided_in_this_method": false}, "notes_on_the_results": {"notes": ["In this calculation it is a metal.", "All of one atom's couplings add up to: Ti +59.7 meV. The model fades them out between 12 and 24 Å, and each sum is of the faded ones, though the chief couplings are given whole.", "Cooled in UppASD, the model ends in another collinear order, 4.8 meV per spin below this order. That gain is 13.9% of the cooled state's energy. In that state the Ti–Ti pairs at 5.31 Å that are parallel in this order have a mean cosine of +0.33, and the Ti–Ti pairs at 5.68 Å that are parallel in this order have a mean cosine of −1.00.", "In a classical Monte Carlo (UppASD) the cooled state orders at 56 K, against 268 K in mean field. Since that state isn't the collinear order that was calculated, neither of its temperatures is given as a value. Couplings from small turns may not hold so far from the calculated order, so they suggest only that turning some spins would lower it. Moments this small change their size as they turn, which the model leaves out, so the temperatures may be wrong by a factor of two or more.", "The response is on a k-mesh of 1,089 points, with a smearing of 0.1 eV.", "A metal's distant couplings converge slowly. In our test on 142 metals of up to 16 atoms, by the force theorem, a k-mesh 1.5 times as fine, with the couplings faded out by 36 Å, changed the mean-field temperature by a median 1%. It changed those stiffnesses and magnon speeds that we would give as values by a median 3%, and one in ten by over 14%, and it reversed the order's stability against small turns in 9 of the metals.", "The remaining notes are on the crystal's structure and ground state.", "The magnetic order is undecided, since the lowest states are too close to rank with confidence."]}, "run_times": {"this_property": ["r²SCAN single point (6 atoms, 180 k-points, spin-polarised, light settings): 8 s on 4 vCPUs (AMD EPYC).", "r²SCAN single point with exchange couplings (6 atoms, 1,089 k-points, spin-polarised): 6.0 min on 8 vCPUs (Intel Xeon).", "UppASD, classical Heisenberg Monte Carlo temperature scan with the model's ground state (2 spins and 1,228 couplings per cell, supercells of some thousands of spins): 6.4 min on 4 vCPUs (Intel Xeon).", "Together these used 74 vCPU-minutes."]}}